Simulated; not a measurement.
{"formula": "Tl4PbTe3", "space_group": "I4/mcm", "property": "the gap in a hybrid whose share of exact exchange follows the crystal's screening", "method": {"name": "a dielectric-dependent hybrid, starting from the crystal as relaxed in r²SCAN+rVV10", "program": "dft", "run_in": "DD-r²SCANH", "by_quantity": ["band gap: DD-r²SCANH; without spin–orbit coupling, which may invert its bands"], "in_general": "DD-r²SCANH is r²SCAN with a share 1/ε∞ of exact exchange at every range. Elements beyond Ni bring spin–orbit coupling, except beside some lanthanides. Zero-point motion, narrowing wide gaps by up to 1 eV, is omitted. Allowing for both, over 39 solids (Riemelmoser et al., 2026, Nat. Commun. 17, 8323) its mean error was 0.1 eV for gaps under 4.5 eV and 0.4 above. HSE06 rivals it only below 2 eV. The DFT code gives the permittivity and the levels, and our own scripts find the band edges among them.", "caveats": ["This hybrid has no fitted number, but its authors chose r²SCAN as its base by agreement with measured band gaps, and this crystal may have been among those compared."]}, "caution": "Some of these results are doubtful; see the notes after them.", "structure": {"cell": {"a": 8.87, "c": 13.137}, "sites": [["Tl", "16l", 0.146, 0.646, 0.1605], ["Pb", "4c", 0, 0, 0], ["Te", "4a", 0, 0, 0.25], ["Te", "8h", 0.3356, 0.8356, 0]], "relaxed_in": "r²SCAN+rVV10", "starting_structure": "a measured one from the Crystallography Open Database"}, "values": {"band_gap_by_DD-r²SCANH_in_eV": null, "excess_of_the_least_direct_gap_over_the_band_gap_by_DD-r²SCANH_in_eV": null, "electronic_permittivity_by_r²SCAN": 19.08}, "notes_on_the_results": {"notes": ["The DFT code calculated the crystal as relaxed in r²SCAN+rVV10, with no atom moved, in the dielectric-dependent hybrid DD-r²SCANH, which here is r²SCAN with 5.2% exact exchange at every range.", "That share is the inverse of the electronic permittivity, which by perturbation theory in r²SCAN is 19.1, the mean of the principal values 19.0, 19.0 and 19.3.", "Band gap in DD-r²SCANH, without spin–orbit coupling: 0.55 eV, direct, at Γ.", "The gap with the coupling isn't given. The coupling leaves r²SCAN with a gap of only 0.08 eV, so this calculation can't rule out that it inverts the bands, which this hybrid would misjudge."]}, "run_times": {"this_calculation": ["r²SCAN DFPT permittivity and Born charges with their ground state (16 atoms, 75 k-points, further k-points of its own for the field's response): 1.8 min on 16 vCPUs (AMD EPYC).", "r²SCAN-based global hybrid single point (16 atoms, 3×3×3 k-mesh): 77 s on 16 vCPUs (AMD EPYC).", "r²SCAN-based global hybrid single point with band energies (16 atoms, 3×3×3 k-mesh, bands at 3 k-points): 1.9 min on 16 vCPUs (AMD EPYC).", "r²SCAN+SOC single point with band energies (16 atoms, 3×3×3 k-mesh, with a search for the band edges over many further k-points): 21 s on 16 vCPUs (AMD EPYC).", "Together these used 85 vCPU-minutes."]}}